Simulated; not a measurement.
{"formula": "VNi4Pt", "space_group": "F-43m", "property": "magnetic ground state among collinear orders", "method": {"name": "r²SCAN", "program": "dft", "known_error": "On metals of V to Ni other than oxides and halides in our tests, it told rightly whether a magnet has a net moment or is an antiferromagnet in 82 of 96, made strong magnets' net moments 14% too large on average, and gave moments to 13 of 22 that have no magnetic order. Its competing phases and elements may have used any of our builds. Put on one zero, their energies agreed within 0.13 meV per atom in nine of ten, but about one magnetic run in fifty ended in another state."}, "notes": ["The moments are spins alone, and a site's is that within a sphere whose radius is about 0.4 of its atom's shortest bond.", "The values with spin–orbit coupling rest on a further run, with no atom moved and the spins started along c. All the others leave it out.", "Moments that are too large can reverse the polarisation's sign, as they do in iron.", "In our tests r²SCAN made most magnetic metals' net moments too large, a few by over half. A weak moment can be several times too large, and even a large one may not be real."], "caution": "Some of these results are doubtful; see the notes after them.", "structure": {"cell": {"a": 6.535}, "sites": [["V", "4a", 0, 0, 0], ["Ni", "16e", 0.6251, 0.6251, 0.6251], ["Pt", "4c", 0.25, 0.25, 0.25]], "relaxed_in": "r²SCAN", "starting_structure": "a calculated one from the Alexandria database"}, "values": {"magnetic_order": "ferrimagnetic", "kind_of_order_is_decided_in_this_method": true, "net_moment_μB_per_formula_unit": 1.01, "magnetisation_T": 0.17, "site_moments_μB": {"V": -0.49, "Ni": 0.4, "Pt": 0.06}, "spin_polarisation_at_fermi_level_percent": -15, "with_spin_orbit": {"sizes_of_spin_moments_μB": {"V": 0.46, "Ni": 0.4}, "net_spin_moment_μB_per_formula_unit": 1.04}, "without_it_on_the_same_k_points": {"sizes_of_spin_moments_μB": {"V": 0.48, "Ni": 0.41}, "net_spin_moment_μB_per_formula_unit": 1.03}, "list_of_orders": [{"order": "the ground state's order (spins opposed in none of the Ni–Ni pairs at 2.31 Å and all of the Ni–V pairs at 2.71 Å)", "energy_meV_per_magnetic_atom": 0}, {"order": "spins opposed in none of the Ni–Ni pairs at 2.31 Å and 2/3 of the Ni–V pairs at 2.71 Å (0.7 μB on V and 0.4 μB on only 3/4 of the Ni)", "energy_meV_per_magnetic_atom": 6.8}, {"order": "spins opposed in 1/3 of the Ni–Ni pairs at 2.31 Å and 2/3 of the Ni–V pairs at 2.71 Å (0.8 μB on V and 0.2 μB on Ni)", "energy_meV_per_magnetic_atom": 8.0}]}, "ground_state": {"method": "r²SCAN", "program": "dft", "energy_above_hull_meV_per_atom": 83}, "notes_on_the_results": {"notes": ["By their coarse meshes of k-points, the list's energies can be several meV off.", "The polarisation is averaged over about 0.1 eV, and is negative since it favours the minority spin.", "Spins are parallel out to 2.31 Å, and opposed in all of the Ni–V pairs at 2.71 Å. DFT often gives a metal weak moments that the real one lacks, so this one's may not be real.", "This is the lowest state found from 12 collinear starts. The list's distances and energies, per V or Ni atom, are from rougher runs with fewer k-points, on the structure relaxed from parallel spins. Some spins of a parallel start turned over by themselves, so there is no relaxed parallel state to compare with. The list leaves out the state without moments, which lies at +9.5."]}}